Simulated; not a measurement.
{"series": "Ions by the loss of O from S(O)X2, in the gas", "what_changes": "the ligand X", "about": "These values are gathered from the members' own records, and the series may have further members that aren't given here. A pair of members is compared in the methods that have both. The methods disagree on it if two put it in opposite orders, each by more than any stated margin, and it's otherwise too close to tell if one is within that margin. Signs are counted likewise. A percentage is null where the mean size is within the margin. Agreement between methods doesn't show that they're right.", "quantities": [{"quantity": "the threshold at 0 K of dissociative attachment, with the electron on what is lost, in eV", "methods_and_checks": ["A threshold is the least energy that an electron has to bring for the parts at rest, with no barrier or resonance calculated, and a negative one means that the step gives out energy. Single points in PySCF, in a triple-zeta basis with diffuse functions (quadruple zeta for CCSD(T)), on ωB97X-D3(BJ) structures, with a shared spin–orbit shift and, unless the value is vertical, zero-point energy. A member may never have been made. Each ion has the lowest form that any start reached. Other isomers weren't searched for, and may lie lower. Thresholds of attachment aren't checked against measurements."], "members": [{"member": "e⁻ + S(O)H2 → H2S + O⁻ (X = H)", "ωB97M-V": 1.27, "PBE0-D3(BJ)": 1.42, "r²SCAN-D4": 1.42, "B2GP-PLYP-D3(BJ)": 1.3, "CCSD(T)": 1.28}, {"member": "e⁻ + SOF2 → SF2 + O⁻ (X = F)", "ωB97M-V": 4.02, "PBE0-D3(BJ)": 4.16, "r²SCAN-D4": 4.28, "B2GP-PLYP-D3(BJ)": 4.08, "CCSD(T)": 4.1}, {"member": "e⁻ + SOCl2 → SCl2 + O⁻ (X = Cl)", "ωB97M-V": 2.84, "PBE0-D3(BJ)": 3.02, "r²SCAN-D4": 3.19, "B2GP-PLYP-D3(BJ)": 2.95, "CCSD(T)": 2.92}, {"member": "e⁻ + SOBr2 → SBr2 + O⁻ (X = Br)", "ωB97M-V": 2.66, "PBE0-D3(BJ)": 2.87, "r²SCAN-D4": 3.06, "B2GP-PLYP-D3(BJ)": 2.79, "CCSD(T)": 2.74}, {"member": "e⁻ + SOI2 → SI2 + O⁻ (X = I)", "ωB97M-V": 2.28, "PBE0-D3(BJ)": 2.54, "r²SCAN-D4": 2.74, "B2GP-PLYP-D3(BJ)": 2.45, "CCSD(T)": 2.38}], "agreement": {"margin": 0.05, "all methods": {"on_each_member's_sign": {"agree": 5, "disagree": 0}, "on_each_pair's_order": {"agree": 10, "disagree": 0}}, "PBE0-D3(BJ) against ωB97M-V": {"on_each_member's_sign": {"agree": 5, "disagree": 0}, "on_each_pair's_order": {"agree": 10, "disagree": 0}, "mean_difference": 0.188, "mean_absolute_difference_as_percent_of_the_mean_size": 7.2, "mean_absolute_difference_in_changes_between_members_as_percent_of_their_mean_size": 5.0}, "r²SCAN-D4 against ωB97M-V": {"on_each_member's_sign": {"agree": 5, "disagree": 0}, "on_each_pair's_order": {"agree": 10, "disagree": 0}, "mean_difference": 0.324, "mean_absolute_difference_as_percent_of_the_mean_size": 12.4, "mean_absolute_difference_in_changes_between_members_as_percent_of_their_mean_size": 12.5}, "B2GP-PLYP-D3(BJ) against ωB97M-V": {"on_each_member's_sign": {"agree": 5, "disagree": 0}, "on_each_pair's_order": {"agree": 10, "disagree": 0}, "mean_difference": 0.1, "mean_absolute_difference_as_percent_of_the_mean_size": 3.8, "mean_absolute_difference_in_changes_between_members_as_percent_of_their_mean_size": 5.8}, "CCSD(T) against ωB97M-V": {"on_each_member's_sign": {"agree": 5, "disagree": 0}, "on_each_pair's_order": {"agree": 10, "disagree": 0}, "mean_difference": 0.07, "mean_absolute_difference_as_percent_of_the_mean_size": 2.7, "mean_absolute_difference_in_changes_between_members_as_percent_of_their_mean_size": 3.0}}}, {"quantity": "the threshold at 0 K of dissociative ionisation, in eV", "methods_and_checks": ["A threshold is the least energy that an electron has to bring for the parts at rest, with no barrier or resonance calculated, and a negative one means that the step gives out energy. Single points in PySCF, in a triple-zeta basis with diffuse functions (quadruple zeta for CCSD(T)), on ωB97X-D3(BJ) structures, with a shared spin–orbit shift and, unless the value is vertical, zero-point energy. A member may never have been made. Each ion has the lowest form that any start reached. Other isomers weren't searched for, and may lie lower. The check that follows covers only the members that are marked as within it. On 16 measured thresholds of dissociative ionisation (of halomethanes, three hydrides and three carbonyls), ωB97M-V is off by a mean of 0.25 eV (2.1%), which passes the limit of 3% that was set beforehand, as do its trends."], "members": [{"member": "e⁻ + S(O)H2 → H2S⁺ + O + 2 e⁻ (X = H)", "ωB97M-V": 13.12, "PBE0-D3(BJ)": 13.1, "r²SCAN-D4": 13.2, "B2GP-PLYP-D3(BJ)": 12.96, "CCSD(T)": 13.07}, {"member": "e⁻ + SOF2 → SF2⁺ + O + 2 e⁻ (X = F)", "ωB97M-V": 15.48, "PBE0-D3(BJ)": 15.4, "r²SCAN-D4": 15.54, "B2GP-PLYP-D3(BJ)": 15.4, "CCSD(T)": 15.52}, {"member": "e⁻ + SOCl2 → SCl2⁺ + O + 2 e⁻ (X = Cl)", "ωB97M-V": 13.74, "PBE0-D3(BJ)": 13.68, "r²SCAN-D4": 13.87, "B2GP-PLYP-D3(BJ)": 13.7, "CCSD(T)": 13.81}, {"member": "e⁻ + SOBr2 → SBr2⁺ + O + 2 e⁻ (X = Br)", "ωB97M-V": 13.29, "PBE0-D3(BJ)": 13.24, "r²SCAN-D4": 13.44, "B2GP-PLYP-D3(BJ)": 13.25, "CCSD(T)": 13.34}, {"member": "e⁻ + SOI2 → SI2⁺ + O + 2 e⁻ (X = I)", "ωB97M-V": 12.5, "PBE0-D3(BJ)": 12.45, "r²SCAN-D4": 12.65, "B2GP-PLYP-D3(BJ)": 12.43, "CCSD(T)": 12.49}], "agreement": {"margin": 0.05, "all methods": {"on_each_member's_sign": {"agree": 5, "disagree": 0}, "on_each_pair's_order": {"agree": 10, "disagree": 0}}, "PBE0-D3(BJ) against ωB97M-V": {"on_each_member's_sign": {"agree": 5, "disagree": 0}, "on_each_pair's_order": {"agree": 10, "disagree": 0}, "mean_difference": -0.052, "mean_absolute_difference_as_percent_of_the_mean_size": 0.4, "mean_absolute_difference_in_changes_between_members_as_percent_of_their_mean_size": 2.0}, "r²SCAN-D4 against ωB97M-V": {"on_each_member's_sign": {"agree": 5, "disagree": 0}, "on_each_pair's_order": {"agree": 10, "disagree": 0}, "mean_difference": 0.114, "mean_absolute_difference_as_percent_of_the_mean_size": 0.8, "mean_absolute_difference_in_changes_between_members_as_percent_of_their_mean_size": 3.8}, "B2GP-PLYP-D3(BJ) against ωB97M-V": {"on_each_member's_sign": {"agree": 5, "disagree": 0}, "on_each_pair's_order": {"agree": 10, "disagree": 0}, "mean_difference": -0.078, "mean_absolute_difference_as_percent_of_the_mean_size": 0.6, "mean_absolute_difference_in_changes_between_members_as_percent_of_their_mean_size": 4.3}, "CCSD(T) against ωB97M-V": {"on_each_member's_sign": {"agree": 5, "disagree": 0}, "on_each_pair's_order": {"agree": 10, "disagree": 0}, "mean_difference": 0.02, "mean_absolute_difference_as_percent_of_the_mean_size": 0.3, "mean_absolute_difference_in_changes_between_members_as_percent_of_their_mean_size": 4.6}}}, {"quantity": "the threshold at 0 K of dissociative attachment, with the electron on what remains, in eV", "methods_and_checks": ["A threshold is the least energy that an electron has to bring for the parts at rest, with no barrier or resonance calculated, and a negative one means that the step gives out energy. Single points in PySCF, in a triple-zeta basis with diffuse functions (quadruple zeta for CCSD(T)), on ωB97X-D3(BJ) structures, with a shared spin–orbit shift and, unless the value is vertical, zero-point energy. A member may never have been made. Each ion has the lowest form that any start reached. Other isomers weren't searched for, and may lie lower. Thresholds of attachment aren't checked against measurements."], "members": [{"member": "e⁻ + SOF2 → SF2⁻ + O (X = F)", "ωB97M-V": 4.06, "PBE0-D3(BJ)": 3.94, "r²SCAN-D4": 4.06, "B2GP-PLYP-D3(BJ)": 3.87, "CCSD(T)": 4.03}, {"member": "e⁻ + SOCl2 → SCl2⁻ + O (X = Cl)", "ωB97M-V": 2.36, "PBE0-D3(BJ)": 2.28, "r²SCAN-D4": 2.41, "B2GP-PLYP-D3(BJ)": 2.23, "CCSD(T)": 2.31}, {"member": "e⁻ + SOBr2 → SBr2⁻ + O (X = Br)", "ωB97M-V": 2.0, "PBE0-D3(BJ)": 1.94, "r²SCAN-D4": 2.1, "B2GP-PLYP-D3(BJ)": 1.92, "CCSD(T)": 1.95}, {"member": "e⁻ + SOI2 → SI2⁻ + O (X = I)", "ωB97M-V": 1.57, "PBE0-D3(BJ)": 1.65, "r²SCAN-D4": 1.85, "B2GP-PLYP-D3(BJ)": 1.63, "CCSD(T)": 1.62}], "agreement": {"margin": 0.05, "all methods": {"on_each_member's_sign": {"agree": 4, "disagree": 0}, "on_each_pair's_order": {"agree": 6, "disagree": 0}}, "PBE0-D3(BJ) against ωB97M-V": {"on_each_member's_sign": {"agree": 4, "disagree": 0}, "on_each_pair's_order": {"agree": 6, "disagree": 0}, "mean_difference": -0.045, "mean_absolute_difference_as_percent_of_the_mean_size": 3.4, "mean_absolute_difference_in_changes_between_members_as_percent_of_their_mean_size": 7.9}, "r²SCAN-D4 against ωB97M-V": {"on_each_member's_sign": {"agree": 4, "disagree": 0}, "on_each_pair's_order": {"agree": 6, "disagree": 0}, "mean_difference": 0.108, "mean_absolute_difference_as_percent_of_the_mean_size": 4.3, "mean_absolute_difference_in_changes_between_members_as_percent_of_their_mean_size": 11.4}, "B2GP-PLYP-D3(BJ) against ωB97M-V": {"on_each_member's_sign": {"agree": 4, "disagree": 0}, "on_each_pair's_order": {"agree": 6, "disagree": 0}, "mean_difference": -0.085, "mean_absolute_difference_as_percent_of_the_mean_size": 4.6, "mean_absolute_difference_in_changes_between_members_as_percent_of_their_mean_size": 10.2}, "CCSD(T) against ωB97M-V": {"on_each_member's_sign": {"agree": 4, "disagree": 0}, "on_each_pair's_order": {"agree": 6, "disagree": 0}, "mean_difference": -0.02, "mean_absolute_difference_as_percent_of_the_mean_size": 1.8, "mean_absolute_difference_in_changes_between_members_as_percent_of_their_mean_size": 4.1}}}]}